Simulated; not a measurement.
{"formula": "TiFe3C", "space_group": "Pm-3m", "property": "band gap", "method": {"name": "HSE06, without phonons or spin–orbit coupling", "program": "dft", "known_error": "In our tests HSE06 closed several narrow gaps, of up to 0.3 eV, and an optical one of 0.75 eV. A zero can also be false where the real crystal has a lower symmetry."}, "notes": ["The remaining notes are on the crystal's structure and ground state.", "r²SCAN can give a metal moments that are too large, or that the real one lacks, and can choose the wrong order."], "caution": "The crystal's structure or ground state is in some doubt; see the notes after the results.", "values": {"band_gap_eV": 0.0}, "structure": {"cell": {"a": 3.829}, "sites": [["Ti", "1a", 0, 0, 0], ["Fe", "3c", 0, 0.5, 0.5], ["C", "1b", 0.5, 0.5, 0.5]], "relaxed_in": "r²SCAN", "starting_structure": "a calculated one from the Alexandria database"}, "ground_state": {"method": "r²SCAN", "program": "dft", "energy_above_hull_meV_per_atom": 348, "band_gap_eV": 0.0, "magnetic_order": "ferrimagnetic"}, "notes_on_the_results": {"notes": ["Neither spin has a gap at the Fermi level in HSE06.", "The remaining notes are on the crystal's structure and ground state.", "A non-collinear magnetic order, of which none was calculated, is likely to be lower.", "In its magnetic order, a distortion strains the crystal by up to 0.5%, which is averaged out in the structure that is given."]}, "run_times": {"this_property": ["HSE06 single point with band energies (5 atoms, 250 k-points, bands at 10 k-points, spin-polarised): 14 s on 16 vCPUs (AMD EPYC).", "HSE06 single point (5 atoms, 250 k-points, spin-polarised): 13 s on 16 vCPUs (AMD EPYC).", "Together these used 7.2 vCPU-minutes."]}}